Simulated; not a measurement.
{"formula": "CuZnPdO4", "space_group": "Imma", "property": "electronic permittivity and Born charges", "method": {"name": "HSE06 perturbation theory, with the ions held, on the structure from r²SCAN, in its magnetic order and averaged over that order's domains", "program": "dft", "known_error": "In our tests of HSE06 on 15 magnetic insulators, beside four in which it gave no value or didn't finish, the electronic permittivity was typically 6% from the measured one, and no crystal's mean error was much over 10%, except in two compounds of Eu, whose values were 20 and 51% too high."}, "notes": ["The indices and the reflectance, at normal incidence, hold well below the gap and above the vibrations, and the polarisability is by Clausius and Mossotti's relation. A single permittivity is a mean over directions, and the single index and the reflectance follow from the mean electronic permittivity. The principal indices are listed lowest first, and the birefringence is their spread.", "Tensors have x along a and y in the plane of a and b, and a Born tensor is that of the atom at its site's listed position, with a row for each direction of the field. An element's sites are numbered in the structure's order.", "The structure's stability wasn't tested in HSE06.", "The remaining notes are on the crystal's structure and ground state.", "r²SCAN binds monovalent Cu in oxides too weakly against divalent Cu and the metal, by about 0.1 eV for each Cu atom in our test against measurement. So it makes Cu₂O unstable against CuO and Cu, though the real one is stable.", "r²SCAN can choose the wrong magnetic order, or give one to a crystal that really has none."], "caution": "Some of these results are doubtful; see the notes after them.", "values": {"electronic_permittivity": 5.8, "refractive_index": 2.41, "principal_refractive_indices": [2.23, 2.369, 2.609], "birefringence": 0.379, "reflectance_below_the_gap": 0.171, "electronic_polarisability_Å3_per_formula_unit": 11.2, "electronic_permittivity_tensor": [[4.97, 0, 0], [0, 6.81, 0], [0, 0, 5.61]], "born_charges_e": [{"site": "Cu", "mean": 2.0, "tensor": [[2.29, 0, 0.85], [0, 2.0, 0], [1.16, 0, 1.7]]}, {"site": "Zn", "mean": 2.43, "tensor": [[2.77, 0, 0], [0, 1.95, 0], [0, 0, 2.57]]}, {"site": "Pd", "mean": 3.07, "tensor": [[1.51, 0, 0], [0, 4.71, -0.25], [0, -0.13, 2.99]]}, {"site": "O1", "mean": -1.79, "tensor": [[-1.32, 0, 0], [0, -1.55, -0.03], [0, -0.03, -2.49]]}, {"site": "O2", "mean": -1.96, "tensor": [[-1.96, 0, 0.35], [0, -2.78, 0], [0.41, 0, -1.14]]}]}, "structure": {"cell": {"a": 5.684, "b": 5.952, "c": 9.02}, "sites": [["Cu", "4c", 0.25, 0.25, 0.25], ["Zn", "4e", 0, 0.25, 0.6577], ["Pd", "4a", 0, 0, 0], ["O", "8h", 0, 0.0277, 0.2226], ["O", "8i", 0.2358, 0.25, 0.9856]], "relaxed_in": "r²SCAN", "starting_structure": "a calculated one from the Alexandria database"}, "ground_state": {"method": "r²SCAN", "program": "dft", "energy_above_hull_meV_per_atom": 1, "magnetic_order": "antiferromagnetic"}, "notes_on_the_results": {"notes": ["Where the gap without exact exchange is narrow or closed, as it is here, HSE06's electronic permittivity can be far off.", "The remaining notes are on the crystal's structure and ground state.", "Without a U, the gap in r²SCAN of a compound with moments on an open d shell can be several times too narrow."]}, "run_times": {"this_property": ["HSE06 single point (28 atoms, 30 k-points, spin-polarised): 98 s on 16 vCPUs (AMD EPYC).", "HSE06 DFPT permittivity and Born charges with their ground state (28 atoms, 30 k-points, further k-points of its own for the field's response, spin-polarised): 19 min on 32 vCPUs (Intel Xeon).", "Together these used 11 vCPU-hours."]}}